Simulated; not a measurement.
{"material": "amorphous Ge₇S₈₅Te₈", "family": "selector and phase-change alloys", "design": {"base": "S", "second": "Te", "second_percent": 8, "third": "Ge", "third_percent": 7, "fourth": null, "fourth_percent": 0}, "nominal_atomic_percent": {"Ge": 7.0, "S": 85.0, "Te": 8.0}, "method": "One cell of this glass, which learned potentials quenched from the melt and DFT then relaxed. One cell's values scatter about the glass's. The melts were cooled under a load, which was chosen to bring six trial glasses near their measured densities. So fast a quench leaves more disorder than a real glass has, and the composition may really crystallise or unmix. VASP then calculated the cells in r²SCAN+rVV10 at one k-point, without spin. A cell counts as relaxed if no force is over 0.15 eV/Å. A learned potential proposes how the ions follow a strain or a field, and directions in which it slides are pinned. That can leave one cell's modulus a fifth too high. The moduli are Voigt's averages, an upper bound. Neighbours are counted within 0.4 Å of the sum of their covalent radii but not across four-membered rings, and their means are over the atoms. The mean bond length averages each kind of bond's median. The formation energy is from the elements' crystals and molecules, whose runs had their own cutoff and k-meshes, with no correction. The electrons' responses are plain r²SCAN's. The spectrum is of independent electrons on a finer mesh, with the empty bands raised by HSE06's shift. Tauc's line is fitted where α is 100,000 to 400,000 per cm. The index is at 1550 nm, from that spectrum alone. The index leaves out the defects' absorption, below the Tauc gap or under 0.25 eV in r²SCAN. A nearly gapless cell's index can be a fifth from the others'.", "check_against_measurements": {"summary": "Against measurements on chalcogenide films and glasses, this method's mean error, and its root-mean-square error in a change, were: density 3% low and 4% (32 cases, and 1 with no value); Young's modulus 14% low and 20% (32 cases); index 7% high and 11% (18 cases); dielectric constant κ 4% high and 24% (8 cases, and 2 with no value); Tauc gap 22% low and 29% (27 cases). Over amorphous materials of all sorts, they were 1% high and 2% for 50 bond lengths, and 1% high and 13% for 53 coordination numbers. Between like materials the Tauc gap did no better than predicting no change. There were too few cases to judge dielectric constant κ. No formation energy or thermal conductivity was compared.", "properties": {"density": {"bar": "met", "least_change_taken_as_resolved": "10%"}, "Young's modulus": {"bar": "missed, with an error in a change of 20%, against a bar of 13% and 44% for predicting no change", "least_change_taken_as_resolved": "22%"}, "refractive index": {"bar": "missed, with an error in a change of 11%, against a bar of 3.5% and 22% for predicting no change", "least_change_taken_as_resolved": "13%"}, "mean bond length": {"bar": "missed, with an error in a change of 2.7% among films, against a bar of 2% and 22% for predicting no change", "least_change_taken_as_resolved": "4%"}, "mean coordination number": {"bar": "missed, with an error in a change of 13% (15% among films), against a bar of 10% and 69% for predicting no change", "least_change_taken_as_resolved": "17%"}}, "failed": {"Tauc gap, between like materials": "an error in a change of 29%, against a bar of 9% and 24% for predicting no change"}}, "atoms_in_the_cell": {"Ge": 7, "S": 85, "Te": 8}, "density_g_per_cm3": 2.5, "youngs_modulus_gpa": 9.358, "mean_coordination": 2.2, "mean_bond_length_angstrom": 2.186, "formation_energy_ev_per_atom": 0.023, "static_dielectric_constant": 5.779, "refractive_index": 2.217, "tauc_gap_ev": 1.906, "bulk_modulus_gpa": 8.63, "shear_modulus_gpa": 3.547, "electronic_dielectric_constant": 4.861, "hse06_gap_between_levels_at_gamma_ev": 1.761, "failures": [], "structure_from_the_learned_potential": {"cubic_cell_side_angstrom": 13.864, "positions_angstrom": {"Ge": [[7.643, 12.771, 0.778], [13.539, 1.765, 1.871], [2.851, 7.983, 8.967], [1.161, 7.313, 11.642], [10.897, 13.596, 1.158], [2.782, 8.3, 2.865], [1.858, 10.068, 13.801]], "S": [[7.52, 9.391, 3.955], [0.864, 0.163, 2.962], [9.906, 1.907, 10.037], [12.347, 6.2, 6.357], [11.799, 6.476, 9.65], [4.577, 1.113, 10.648], [10.165, 9.116, 10.603], [8.686, 4.205, 6.893], [8.997, 3.832, 0.561], [7.658, 4.175, 5.136], [2.321, 13.066, 8.791], [7.088, 3.711, 8.217], [13.367, 4.659, 7.307], [3.858, 10.12, 12.902], [3.626, 6.757, 1.467], [8.517, 2.626, 4.056], [8.627, 2.203, 11.568], [11.76, 9.41, 4.55], [7.48, 4.942, 9.715], [13.409, 12.439, 2.761], [0.463, 8.328, 13.491], [1.106, 5.516, 3.583], [13.385, 11.44, 6.535], [12.462, 0.857, 0.113], [9.883, 10.477, 7.66], [11.711, 1.885, 7.334], [4.391, 5.964, 6.896], [4.623, 5.788, 3.099], [7.275, 9.032, 12.239], [2.927, 0.582, 11.744], [1.334, 2.79, 8.909], [11.894, 3.647, 8.343], [9.321, 8.97, 12.456], [1.032, 11.502, 11.175], [8.009, 9.583, 7.665], [0.927, 7.496, 3.887], [9.946, 7.227, 9.761], [2.179, 10.313, 2.117], [6.691, 6.905, 9.119], [10.01, 3.296, 12.78], [5.314, 4.016, 2.502], [8.644, 7.657, 4.006], [6.272, 6.802, 7.166], [4.525, 3.117, 10.512], [3.482, 2.047, 4.559], [5.448, 1.644, 13.548], [6.357, 0.308, 5.041], [0.874, 11.982, 13.142], [3.026, 7.503, 6.786], [3.328, 6.838, 11.822], [8.905, 0.709, 1.181], [12.184, 2.619, 3.424], [11.283, 0.351, 10.601], [0.244, 5.291, 11.388], [6.761, 12.564, 12.598], [8.989, 11.058, 1.38], [3.165, 13.558, 7.057], [1.562, 2.788, 4.845], [5.955, 12.185, 8.35], [3.758, 0.511, 13.724], [10.936, 5.315, 5.191], [2.783, 11.799, 5.784], [13.158, 1.065, 10.444], [12.694, 12.23, 8.261], [6.334, 12.462, 3.913], [3.909, 2.438, 2.611], [11.574, 13.169, 3.274], [8.995, 5.919, 0.583], [3.463, 6.047, 9.926], [8.31, 0.97, 5.224], [6.721, 7.048, 12.358], [13.047, 4.526, 0.553], [1.498, 10.671, 6.805], [5.75, 12.866, 1.991], [2.958, 2.893, 7.817], [6.71, 10.954, 6.887], [12.148, 5.753, 11.62], [5.872, 9.182, 2.797], [0.839, 3.412, 0.946], [0.838, 8.447, 9.724], [1.872, 4.719, 5.406], [4.306, 9.641, 9.283], [10.588, 11.599, 0.188], [4.431, 8.793, 4.292], [7.087, 6.608, 0.473]], "Te": [[4.8, 3.851, 12.938], [10.61, 8.31, 2.751], [8.601, 12.264, 11.04], [3.54, 11.463, 10.757], [13.838, 0.716, 8.028], [10.281, 11.147, 5.388], [7.706, 13.762, 8.947], [11.73, 4.945, 2.798]]}}, "structure_relaxed_by_dft": {"cubic_cell_side_angstrom": 14.138, "positions_angstrom": {"Ge": [[7.532, 12.81, 0.872], [13.754, 1.023, 1.41], [3.175, 8.236, 9.609], [1.218, 7.08, 12.118], [10.774, 13.502, 1.161], [2.88, 8.153, 2.858], [2.081, 9.855, 14.023]], "S": [[7.297, 9.7, 4.575], [0.557, 13.64, 2.776], [10.477, 2.97, 10.564], [12.432, 6.377, 5.618], [12.23, 7.763, 9.576], [4.366, 1.42, 10.527], [9.589, 9.396, 10.38], [9.142, 4.462, 6.604], [9.852, 4.279, 1.153], [8.21, 4.085, 4.857], [2.383, 13.172, 9.066], [7.548, 3.987, 7.982], [13.782, 5.512, 6.919], [3.813, 9.718, 12.708], [3.945, 6.593, 1.646], [8.895, 2.25, 4.183], [9.397, 3.171, 12.238], [11.554, 10.014, 5.169], [7.83, 5.233, 9.461], [13.12, 12.311, 2.89], [0.707, 8.075, 14.053], [1.128, 5.39, 3.718], [13.41, 12.65, 6.652], [12.398, 0.152, 14.004], [9.608, 11.33, 7.953], [12.312, 2.659, 7.572], [4.319, 6.115, 7.334], [4.77, 5.636, 3.363], [7.193, 8.552, 12.515], [2.865, 1.225, 11.865], [1.576, 3.279, 9.008], [12.603, 4.533, 8.287], [9.214, 8.917, 12.329], [1.139, 11.874, 11.563], [7.66, 10.585, 8.012], [0.963, 7.411, 3.832], [10.222, 7.72, 9.318], [2.589, 10.199, 2.026], [7.059, 7.215, 8.767], [10.866, 3.937, 13.588], [5.414, 3.859, 2.646], [8.532, 8.037, 4.882], [6.235, 6.85, 7.002], [5.101, 3.311, 10.764], [3.233, 1.417, 3.612], [5.775, 1.087, 13.32], [6.151, 0.49, 4.917], [1.105, 11.856, 13.59], [3.036, 7.698, 7.413], [3.307, 6.338, 12.392], [8.856, 0.489, 0.965], [12.743, 2.459, 2.823], [11.521, 1.129, 10.774], [13.689, 5.621, 11.714], [6.964, 12.175, 12.924], [8.724, 11.142, 1.825], [3.173, 12.867, 7.29], [1.794, 2.344, 4.751], [6.028, 13.359, 8.794], [3.902, 0.307, 13.519], [11.748, 4.913, 4.414], [2.105, 11.147, 6.434], [13.468, 1.584, 10.868], [12.426, 13.481, 8.207], [5.992, 12.817, 3.958], [3.779, 2.7, 2.112], [11.482, 13.482, 3.305], [9.275, 6.286, 1.186], [3.955, 6.29, 10.454], [8.125, 0.817, 5.424], [7.062, 6.538, 12.879], [0.44, 3.909, 0.151], [0.426, 11.057, 7.462], [5.587, 13.125, 1.965], [3.1, 2.677, 7.783], [6.62, 12.145, 7.243], [12.32, 7.111, 11.564], [5.854, 9.283, 3.248], [1.288, 2.093, 0.441], [1.131, 8.533, 10.414], [2.861, 3.618, 5.983], [4.309, 10.178, 9.367], [10.346, 11.378, 0.571], [4.283, 8.66, 4.526], [7.281, 6.389, 0.791]], "Te": [[5.46, 3.465, 13.228], [10.46, 8.579, 3.577], [8.835, 12.696, 11.507], [3.559, 11.783, 11.03], [0.048, 1.277, 8.461], [10.03, 11.818, 5.659], [7.871, 0.451, 9.801], [13.307, 4.766, 2.276]]}}, "run_times": ["melt and quench on a learned NEP in LAMMPS, and an anneal on PET-MAD-S 1.6, 6 runs (100 atoms): 1,304 to 2,465 s each on 4 vCPUs (AMD EPYC).", "r²SCAN+rVV10 relaxation in VASP, 6 runs (100 atoms): 439 to 5,824 s each on 16 vCPUs (AMD EPYC, Intel Xeon).", "r²SCAN response to a field in VASP, 4 runs (100 atoms): 1,676 to 4,595 s each on 16 vCPUs (AMD EPYC, Intel Xeon).", "r²SCAN+rVV10 force constants in VASP, 3 runs (100 atoms): 639 to 868 s each on 16 vCPUs (AMD EPYC).", "r²SCAN+rVV10 elastic constants in VASP, 6 runs (100 atoms): 1,144 to 2,323 s each on 16 vCPUs (AMD EPYC, Intel Xeon).", "HSE06 levels in VASP, 4 runs (100 atoms): 177 to 220 s each on 16 vCPUs (AMD EPYC, Intel Xeon).", "r²SCAN optical spectrum in VASP, 4 runs (100 atoms): 387 to 641 s each on 16 vCPUs (AMD EPYC, Intel Xeon).", "r²SCAN+rVV10 force constants in VASP, with no result: 244 s on 16 vCPUs (Intel Xeon)."]}